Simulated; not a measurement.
{"formula": "Li2BaSiS4", "space_group": "I-42m", "property": "spin–orbit splittings at the band edges", "method": {"name": "r²SCAN with spin–orbit coupling", "program": "dft", "known_error": "In our tests on 11 semiconductors with no atom heavier than tellurium, r²SCAN's split-off energies were typically 5% under the measured ones (in Carrier and Wei, arXiv:cond-mat/0403409), while its gaps are usually too narrow, and its spin splittings have had only one test against measurement (Sakano et al., arXiv:1205.3005)."}, "notes": ["The bands, and so the gap, were made self-consistent with spin–orbit coupling, with no atom moved.", "Coordinates of k are in the reciprocal axes of the conventional cell.", "The remaining notes are on the crystal's structure and ground state.", "The gap in r²SCAN is typically 20 to 30% too narrow, by our tests."], "values": {"r²SCAN_gap_without_the_coupling_eV": 3.12, "r²SCAN_gap_with_the_coupling_eV": 3.12, "valence_top_at": "zone-boundary point k = (0, 0, 1)", "conduction_bottom_at": "zone-boundary point k = (0, 0, 1)", "valence_spin_splitting_meV": 0, "valence_spin_splitting_coefficient_α_eV_Å": "under 0.05", "conduction_spin_splitting_meV": 0, "conduction_spin_splitting_coefficient_α_eV_Å": "under 0.05"}, "structure": {"cell": {"a": 6.603, "c": 8.078}, "sites": [["Li", "4d", 0, 0.5, 0.25], ["Ba", "2a", 0, 0, 0], ["Si", "2b", 0, 0, 0.5], ["S", "8i", 0.1863, 0.1863, 0.3471]], "relaxed_in": "r²SCAN", "starting_structure": "a calculated one, made by putting other elements into a structure from the Materials Project or the Crystallography Open Database and relaxing it with the learned potential PET-OMat"}, "ground_state": {"method": "r²SCAN", "program": "dft", "energy_above_hull_meV_per_atom": 0, "magnetic_order": "none"}, "notes_on_the_results": {"notes": ["Without the coupling, neither edge is a threefold level that lies clear of the other bands, so no split-off energy is given.", "Spins at the valence edge: the band's two branches lie within 1 meV of each other. Near the zone-boundary point k = (0, 0, 1) they have no splitting that is linear in k, or one with a coefficient under 0.05 eV Å. The fit gives about 0.035, which is too small to be resolved here.", "Spins at the conduction edge: the band's two branches lie within 1 meV of each other. Near the zone-boundary point k = (0, 0, 1) they have no splitting that is linear in k, or one with a coefficient under 0.05 eV Å. The fit gives about 0.005, which is too small to be resolved here."]}, "run_times": {"this_property": ["r²SCAN+SOC single point with band energies (8 atoms, 75 k-points, with a search for the band edges over many further k-points): 13 s on 16 vCPUs (AMD EPYC)."]}}